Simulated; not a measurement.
{"step": "BH2OC(CF3)(CHC(CF3)(O))* → hfac* + BH2*", "abbreviations": {"hfac": "hexafluoroacetylacetonate, C5HO2F6"}, "face": "Ir(211)", "about": "Part of a network of reactions for the thermal atomic layer deposition of Ir on itself. The slab was cut from the crystal at rev-vdW-DF2's lattice (a = 3.859 Å), and is 8.5 Å thick, with its lowest 50% of atoms held. It has (111) terraces three atoms wide, between (100) steps. In rev-vdW-DF2's tests of this slab with Cl, CO and an adatom, a finer k-mesh than the energies' moved an energy of adsorption by up to 0.008 eV (0.4%), a wider cell (where the site was the same) by 0.009 eV (0.5%), and more held layers by 0.02 eV (1.2%), where the percentages are of those energies' mean size.", "method": "Plane-wave PAW DFT in our DFT code. rev-vdW-DF2 made the structures and vibrations, from starts that learned potentials proposed, and r²SCAN+rVV10, optB88-vdW and RPBE are single points on those structures. optB88-vdW is close kin to rev-vdW-DF2, so their agreement shows little, and RPBE has no dispersion, so it binds large fragments too weakly. A star marks what is adsorbed. Each fragment is alone in its cell on a clean face, where a film that grows is crowded and rough. Energies are electronic, with no zero-point energy unless they say so. The slab is Ir120, with its lowest 60 atoms held, in a cell of 1.82 nm² by 27.5 Å, with a dipole correction. Its k-mesh is 2×2 shifted for structures and 2×2 shifted for energies, which are extrapolated from a Gaussian smearing of 0.2 eV. Each energy had a search for lower electronic states. rev-vdW-DF2's also tested for a magnet, and the other methods have spin only where it found one. Wavenumbers are with the slab held still, so by the reduced mass the stretch of a bond to one of its atoms is too low, by up to about half where that atom is much the lighter. Reactants and products are each at their lowest found, and apart, from runs that aren't among those timed here. Free molecules and solids were relaxed in rev-vdW-DF2 too, in cells and meshes of their own, and each method has one cutoff for them and the slab. Atoms count as bonded within 1.22 times the sum of their covalent radii plus 0.1 Å, and hollows of different stacking aren't told apart.", "search": "The learned potential PET-MAD began 18 scans and 40 guesses with the bonds half made, and refined the lowest, which it also tried at 24 other places. Another learned potential climbed from 32 copies of the lowest tops. A second search began from a low pose of BH2OC(CF3)(CHC(CF3)(O))* that DFT had relaxed. DFT tried 3 of the lowest paths, and a lower one may exist. Moves between sites and conformers are taken to be faster than the step. One calculator jumped between all these structures, which is the likely cause of any warning on its trajectory's energy.", "known_errors": ["Against 15 barriers of small molecules on Ru, Rh, Ir and NiAl, derived from measurements (three are those of functionals that match molecular beams, one of them RPBE), the mean absolute error was 0.41 eV (46% of the mean size) in rev-vdW-DF2, 0.50 (55%) in r²SCAN+rVV10, 0.35 (39%) in optB88-vdW and 0.16 (18%) in RPBE. On average rev-vdW-DF2 put the 7 from the gas 0.56 eV (77%) too low, the 5 splittings on the surface 0.29 eV (31%) too low and the 3 recombinations 0.28 eV (22%) too high. In rev-vdW-DF2, 29 differences between them of over 0.2 eV (0.87 on average) were 58% off, and 86% had the right sign. So rev-vdW-DF2 missed our pass mark (0.2 eV and 25%, with differences under 50% off and 85% right in sign). RPBE met it. Trends between faces are barely tested. No measured case had a halogen, a precursor or a large ligand, or was on Mo or a silicide.", "A random 162 steps were searched again on PET-MAD alone, about three times as hard and from another seed. In rev-vdW-DF2 its top was over 0.1 eV lower (about 14% of a typical barrier) in 24, and that much higher in 11. Only 10 of the lower ones were converged saddles that lead to the products, and those were at most 0.5 eV lower.", "As a test of the program alone, VASP made r²SCAN+rVV10 single points on the same structures for 1099 steps of smaller fragments without spin. Its barriers differed from our DFT code's by a mean 0.004 eV (0.6% of their mean size), and by at most 0.03."], "outcome": "The top is a saddle that was converged on DFT's forces, with a negative curvature along its mode. DFT relaxations from its two sides gave the structures before and after it. Those could stop at 0.05 eV/Å, so either may be a shelf and no true minimum.", "reaction_energy_eV": {"rev-vdW-DF2": -0.2, "r²SCAN+rVV10": -0.36, "optB88-vdW": -0.06, "RPBE": -0.25, "range": "0.30 eV, 138% of their mean size (0.30 eV without RPBE)", "signs": "agree"}, "in_rev-vdW-DF2": {"apart": {"BH2OC(CF3)(CHC(CF3)(O))*": "B to 1 Ir; H to 1 Ir; C to 1 Ir (×2); O to 1 Ir", "BH2*": "B to 3 Ir; H to 1 Ir (×2)", "hfac*": "O to 1 Ir (×2); C to 1 Ir (×2)"}, "along_the_path": {"before": {"eV_against_the_top_on_the_structures_mesh": -0.04, "parting_B1–O4_Å": 1.53, "bonded": "B to 2 Ir; H to 1 Ir; O to 1 Ir (×2); C to 1 Ir (×2)"}, "top": {"eV_against_the_top_on_the_structures_mesh": 0.0, "parting_B1–O4_Å": 1.74, "bonded": "B to 2 Ir; H to 1 Ir; O to 1 Ir (×2); C to 1 Ir (×2)"}, "after": {"eV_against_the_top_on_the_structures_mesh": -1.05, "parting_B1–O4_Å": 2.69, "bonded": "B to 3 Ir; H to 1 Ir; O to 1 Ir (×2); C to 1 Ir (×2)"}}, "at_the_top": {"bonds_to_the_slab_Å": {"B1–Ir(s)": [2.12, 2.35], "H2–Ir(s)": [1.8], "O4–Ir(s)": [2.1], "C5–Ir(s)": [2.15], "C6–Ir(s)": [2.09], "O9–Ir(s)": [2.1]}, "own_bonds_Å": {"B1–H2": 1.37, "B1–H3": 1.2, "B1–O4": 1.74, "O4–C5": 1.43, "C5–C6": 1.48, "C6–C8": 1.48, "C8–O9": 1.25, "C8–C10": 1.54, "C10–F11": 1.34, "C10–F12": 1.36, "C10–F13": 1.35, "C5–C14": 1.52, "C14–F15": 1.35, "C14–F16": 1.35, "C14–F17": 1.35}, "bader_charge_e": -0.5, "bader_charges_e": {"B1": 1.31, "O4": -1.01, "C5": 0.4, "C6": -0.1, "C8": 0.9, "O9": -1.03, "C10": 1.78, "F11": -0.62, "F12": -0.61, "F13": -0.62, "C14": 1.77, "F15": -0.61, "F16": -0.63, "F17": -0.63}, "work_function_eV": {"clean": 5.53, "with_it": 5.52}, "d_band_centre_of_the_bonded_atoms_when_clean_eV": -1.91, "largest_move_of_a_slab_atom_Å": 0.11, "wavenumbers_cm-1": "288i 21 22 45 58 67 76 98 144 160 175 216 235 249 266 327 370 398 441 457 472 492 502 514 530 555 584 607 640 661 671 699 752 796 873 903 955 1025 1059 1076 1083 1107 1141 1202 1241 1254 1290 1511 1573 2573 2974", "structure_Å": "B1 0.00 0.00 1.54; H2 0.94 -0.96 1.83; H3 -1.02 -0.22 2.13; O4 0.62 1.55 2.03; C5 -0.02 2.83 2.00; C6 0.89 3.99 2.00; H7 1.95 3.70 2.11; C8 0.62 5.30 2.62; O9 0.02 6.27 2.09; C10 1.25 5.57 4.00; F11 0.80 6.71 4.55; F12 2.59 5.66 3.86; F13 0.99 4.55 4.84; C14 -1.31 2.84 2.82; F15 -1.07 2.37 4.07; F16 -2.27 2.06 2.28; F17 -1.81 4.09 2.94; Ir(s) 0.66 1.24 -0.04; Ir(s) 1.14 -1.47 0.11; Ir(s) 0.07 3.81 0.09; Ir(s) -0.45 6.54 0.07"}}, "notes": ["Whatever has over nine atoms other than H is in a wider cell than the rest. Each energy is taken against its own cell's clean slab.", "Past the top further bonds part, to give hfac* + BH* + H*, so the path doesn't end at the equation's products, and any backward rate follows only from detailed balance.", "No barrier was sought between the gas and its adsorbed state."], "doubts": ["Some of these results are doubtful; see the notes after them."], "notes_on_the_results": {"doubts": ["BH2OC(CF3)(CHC(CF3)(O))* is 0.26 eV higher in rev-vdW-DF2 in the lowest pose found with no bond past the usual limit."]}, "run_times": ["a search for a fragment's poses with the learned potential PET-MAD (137 atoms): 2,145 s on 16 vCPUs (Intel Xeon).", "a search for a step's saddles with the learned potential PET-MAD, 2 runs (137 atoms): 1,100 to 1,273 s each on 16 vCPUs (Intel Xeon).", "rev-vdW-DF2 search for a saddle and its ends in our DFT code, with the learned potential PET-MAD choosing the steps, 4 runs (137 atoms): 1,473 to 9,930 s each on 16 vCPUs (AMD EPYC, Intel Xeon).", "rev-vdW-DF2 relaxation of a slab in our DFT code (120 atoms): 117 s on 16 vCPUs (AMD EPYC).", "rev-vdW-DF2 single point on a slab in our DFT code, with a search for lower electronic states, 3 runs (120 to 137 atoms): 104 to 699 s each on 16 vCPUs (AMD EPYC).", "r²SCAN+rVV10 single point on a slab in our DFT code, with a search for lower electronic states, 2 runs (120 to 137 atoms): 302 to 311 s each on 16 vCPUs (AMD EPYC).", "optB88-vdW single point on a slab in our DFT code, with a search for lower electronic states, 2 runs (120 to 137 atoms): 120 to 124 s each on 16 vCPUs (AMD EPYC).", "RPBE single point on a slab in our DFT code, with a search for lower electronic states, 2 runs (120 to 137 atoms): 76 to 83 s each on 16 vCPUs (AMD EPYC).", "searches for saddles and their ends with a learned potential, and not DFT (137 atoms): 29 s on one shared H100.", "rev-vdW-DF2 force constants of an adsorbate by finite differences in our DFT code, 3 runs (137 atoms): 1,996 to 3,754 s each on 16 vCPUs (AMD EPYC, Intel Xeon)."]}